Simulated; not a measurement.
{"formula": "CsNiPO4·6H2O", "space_group": "F-43m", "property": "relaxed structure and formation energy", "method": {"name": "r²SCAN+U (U = 2.4 eV on Ni)", "program": "dft", "known_error": "On oxides and halides with a U in our tests, it missed measured formation enthalpies by 0.03 eV per atom and volumes by 1% on average. Its competing phases and elements may have used any of our builds. Put on one zero, their energies agreed within 0.13 meV per atom in nine of ten, but about one magnetic run in fifty ended in another state."}, "notes": ["A learned potential took the relaxation's first steps, and DFT finished it. No distortion of lower symmetry was looked for, except any that an order of spins or orbitals brings, so the crystal may be unstable against one.", "The hull is built from a list of measured and predicted phases of these elements, in the same method. Most of those were relaxed by a learned potential and then loosely by DFT, which in a few left the potential's cell as it was.", "The energies of the metals with a U, and of O₂, F₂ and Cl₂, each have a shift that is fitted to measured formation enthalpies.", "The formation energy leaves out zero-point energy, which matters with so much hydrogen.", "A label such as O1 counts that element's sites, in the structure's order.", "The formation energy is relative to bcc Cs, Ni's fitted energy, H₂ molecules, black P (measured enthalpies usually start from red P or else from white P, which lies higher) and O₂'s fitted energy.", "Our list of phases has no other structure of this formula, so none was compared.", "In our tests on oxides of divalent Mn or Ni, the gap in r²SCAN with a U was mostly too narrow, by up to 1.8 eV.", "r²SCAN+U can choose the wrong magnetic order, or give one to a crystal that really has none."], "caution": "Some of these results are doubtful; see the notes after them.", "values": {"formation_energy_eV_per_atom": -1.427, "energy_above_hull_meV_per_atom": 0, "band_gap_eV": 5.04, "gap_is_direct": false, "least_direct_gap_eV": 5.26, "density_g_per_cm3": 2.63, "volume_Å3_per_atom": 9.99, "magnetic_order": "ferromagnetic", "kind_of_order_is_decided_in_this_method": false, "net_moment_μB_per_formula_unit": 2.0, "dimensions_of_bonding": 3, "is_polar": false, "nearest_neighbours_Å": {"H–O": 0.99, "P–O": 1.55, "Ni–O": 2.05, "Cs–O": 3.56}, "neighbours": {"Cs": "12 O at 3.56 Å [distorted CsO₁₂ cuboctahedron]", "Ni": "6 O at 2.05 Å [NiO₆ octahedron]", "H": "1 O at 0.99 Å, facing 1 O at 1.65 Å (O–H···O 175°)", "P": "4 O at 1.55 Å", "O1": "1 P at 1.55 Å", "O2": "2 H at 0.99 Å (113° apart), 1 Ni at 2.05 Å and 2 Cs at 3.56 Å"}, "lowest_mixture_of_other_formulas": [{"formula": "Ni3(PO4)2·8H2O", "space_group": "C2/m", "share_of_atoms": 0.37, "formation_energy_eV_per_atom": -1.436, "structure_is_from": "the Materials Project"}, {"formula": "H2O", "space_group": "Cmc2_1", "share_of_atoms": 0.3, "formation_energy_eV_per_atom": -1.094, "structure_is_from": "the Materials Project"}, {"formula": "Cs2HPO4·2H2O", "space_group": "P2_1/c", "share_of_atoms": 0.28, "formation_energy_eV_per_atom": -1.784, "structure_is_from": "the Materials Project"}, {"formula": "Ni(OH)2", "space_group": "P-3m1", "share_of_atoms": 0.05, "formation_energy_eV_per_atom": -1.164, "structure_is_from": "the Materials Project"}], "energy_above_that_mixture_meV_per_atom": -9}, "structure": {"cell": {"a": 9.995}, "sites": [["Cs", "4a", 0, 0, 0], ["Ni", "4c", 0.25, 0.25, 0.25], ["H", "48h", 0.1917, 0.1917, 0.5103], ["P", "4b", 0.5, 0.5, 0.5], ["O", "16e", 0.5893, 0.5893, 0.5893], ["O", "24g", 0.0446, 0.25, 0.25]], "relaxed_in": "r²SCAN+U (U = 2.4 eV on Ni)", "before_relaxation": {"source": "a calculated one from the Materials Cloud three-dimensional crystals database, as copied in the data set Massive Atomic Diversity", "space_group": "F-43m", "cell": {"a": 9.93}, "sites": [["Cs", "4a", 0, 0, 0], ["Ni", "4c", 0.25, 0.25, 0.25], ["H", "48h", 0.1901, 0.1901, 0.5107], ["P", "4b", 0.5, 0.5, 0.5], ["O", "16e", 0.5905, 0.5905, 0.5905], ["O", "24g", 0.0452, 0.25, 0.25]]}}, "notes_on_the_results": {"notes": ["In a separate calculation of its elastic constants at 0 K, a strain lowered the structure's energy, so it came out mechanically unstable. These values are for it undistorted.", "The magnetic order is undecided, since the lowest states are too close to rank with confidence. The spins lie 7.1 Å or more apart and hardly couple, so they would be paramagnetic at all but the lowest temperatures.", "The gap depends on the order: in r²SCAN+U and on the same k-points, another state, with opposed spins and no net moment, has a gap that is 0.05 eV wider.", "Occupations of the d shells' natural orbitals, out of 1 for each spin, with U = 2.4 eV on Ni: Ni, majority 1.00 × 5 and minority 1.00 × 3, 0.11 × 2.", "The band gap runs from the top of the valence bands at W in the majority spin to the bottom of the conduction bands at X in the other. The least direct gap within one spin lies at X."]}, "run_times": {"relaxation_and_ground_state": ["The learned potential PET-OMat, first guess at the structure, which DFT may not use (25 atoms): 12 s on 4 vCPUs (Intel Xeon).", "r²SCAN+U single point, 6 runs: from 7 s (25 atoms, 3×3×3 k-mesh, light settings) to 25 s (50 atoms, 16 k-points, spin-polarised, light settings) on 4 vCPUs (AMD EPYC), summing to 96 s.", "r²SCAN+U relaxation, 3 runs (spin-polarised): from 14 s (25 atoms, 6×6×6 k-mesh, 2 steps) to 31 s (50 atoms, 108 k-points, 2 steps) on 16 vCPUs (AMD EPYC), summing to 60 s.", "r²SCAN+U single point with band energies, 2 runs (25 atoms, 6×6×6 k-mesh, spin-polarised): 17 s (bands at 21 k-points) and 17 s (bands at 13 k-points) on 16 vCPUs (AMD EPYC).", "Together these used 32 vCPU-minutes."]}}